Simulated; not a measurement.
{"formula": "Y5O4F7", "space_group": "C2", "property": "effective masses", "method": {"name": "r²SCAN without spin–orbit coupling or phonons, as the bare bands' conductivity masses, averaged over each edge's carriers at 300 K", "program": "The DFT code and BoltzTraP2 26.3.1", "known_error": "In our tests against HSE06 with spin–orbit coupling, r²SCAN's mean masses were 8% off for the electrons of 12 semiconductors and 13% off for the holes of nine, which were mostly too light."}, "notes": ["A carrier's mass is the harmonic mean over directions.", "The distance to the next band is the least at one k-point, among the states within 0.1 eV of the edge.", "A density-of-states mass gives the effective density of states at 300 K, and can lie under the conductivity mass where a band isn't parabolic.", "Values are capped at 50 mₑ. A heavier mass is only rough, and the interpolation's noise can make it far too light.", "Coordinates of k are in the reciprocal axes of the conventional cell.", "The remaining notes are on the crystal's structure and ground state.", "The gap in r²SCAN is typically 20 to 30% too narrow, by our tests."], "structure": {"cell": {"a": 27.646, "b": 5.539, "c": 5.418, "beta": 90.3}, "sites": [["Y", "4c", 0.0492, 0, 0.2106], ["Y", "4c", 0.0498, 0.4962, 0.7953], ["Y", "4c", 0.1472, 0.0238, 0.7883], ["Y", "4c", 0.1486, 0.5507, 0.2118], ["Y", "4c", 0.2493, 0.474, 0.7757], ["O", "2a", 0, 0.2369, 0], ["O", "2a", 0, 0.7362, 0], ["O", "4c", 0.1001, 0.7766, 0.9805], ["O", "4c", 0.1029, 0.2768, 0.0303], ["O", "4c", 0.2023, 0.7534, 0.9601], ["F", "2b", 0, 0.3422, 0.5], ["F", "2b", 0, 0.8375, 0.5], ["F", "4c", 0.0861, 0.1623, 0.5514], ["F", "4c", 0.0897, 0.6716, 0.4674], ["F", "4c", 0.1731, 0.9104, 0.4069], ["F", "4c", 0.1737, 0.3899, 0.5928], ["F", "4c", 0.2001, 0.253, 0.0469], ["F", "4c", 0.2504, 0.0989, 0.615]], "relaxed_in": "r²SCAN", "starting_structure": "a calculated one from the Materials Project"}, "values": {"electron_mass_mₑ": 2.2, "electron_masses_by_direction_mₑ": {"at 11° from the normal to the ab plane": 1.9, "along b": 1.9, "at 11° from a": 2.9}, "electron_density_of_states_mass_mₑ": 1.4, "effective_density_of_conduction_states_at_300_K_per_cm3": 4.4e+19, "conduction_bottom_at": "Γ", "distance_to_the_next_conduction_band_eV": 0.01, "hole_mass_mₑ": 2.1, "hole_masses_by_direction_mₑ": {"along b": 0.75, "along c": 17, "along a": "over 50"}, "hole_density_of_states_mass_mₑ": 4.4, "effective_density_of_valence_states_at_300_K_per_cm3": 2.3e+20, "valence_top_at": "zone-boundary point k = (0, 0, 0.5)", "distance_to_the_next_valence_band_eV": 0.08}, "ground_state": {"method": "r²SCAN", "program": "dft", "energy_above_hull_meV_per_atom": 14, "magnetic_order": "none"}, "notes_on_the_results": {"notes": ["Holes, whose edge lies at the zone-boundary point k = (0, 0, 0.5): 0.75 mₑ along b, 17.3 along c and over 9300 along a, with a harmonic mean of 2.15. Their density-of-states mass, with all bands and valleys, is 4.40 mₑ. At the edge's own wavevector, the next band lies 0.15 eV lower. Among the states within 0.1 eV of the edge, that vertical distance falls to about 0.08 eV."]}, "run_times": {"this_property": ["r²SCAN single point with band energies, 5 runs (32 atoms, 25 k-points): from 11 s (bands at 41 k-points) to 3.1 min (bands at 320 k-points) on 16 vCPUs, summing to 7.8 min.", "r²SCAN single point with band energies (32 atoms, 25 k-points, bands at 1 k-point): 22 s on 4 vCPUs (Intel Xeon).", "BoltzTraP2, band interpolation and Boltzmann transport (32 atoms, 10 bands, 492 irreducible k-points): 8 s on 4 vCPUs (AMD EPYC).", "Together these used 2.1 vCPU-hours."]}}